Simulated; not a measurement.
{"formula": "PbBiO2Cl", "space_group": "Cmcm", "property": "relaxed structure and ground state", "method": {"name": "rVV10", "program": "VASP 6.6.1", "in_general": "The crystal is relaxed with density functional theory in VASP, a plane-wave PAW code, using rVV10, a nonlocal van der Waals functional, with spin. DFT starts from a learned potential's guess (PET-MAD or PET-OMat) where that lies near the starting structure, and from the starting structure too where the guess goes far. A few collinear magnetic orders are tried wherever a moment survives, and the relaxation keeps the starting symmetry unless such an order lowers it. All this is at 0 K, for perfectly ordered crystals, without zero-point energy, spin–orbit coupling or a Hubbard U. VASP gives the energies, forces and stresses, and our own optimiser moves the atoms and the cell, with the stress corrected for the finite cutoff.", "caveats": ["Spin–orbit coupling, which is left out, may narrow this gap. In our tests on 266 insulators with bismuth, pooled over methods from PBE and r²SCAN to hybrids and G₀W₀, it took 0.45 eV off the gap in the median, and up to 1.7."]}, "structure": {"cell": {"a": 5.714, "b": 12.501, "c": 5.669}, "sites": [["Pb", "4c", 0, 0.1083, 0.25], ["Bi", "4c", 0, 0.4097, 0.25], ["O", "8e", 0.2617, 0, 0], ["Cl", "4c", 0, 0.7546, 0.25]], "relaxed_in": "rVV10", "starting_structure": "a measured one from the Crystallography Open Database", "before_relaxation": {"space_group": "Cmcm", "cell": {"a": 5.627, "b": 12.425, "c": 5.575}, "sites": [["Pb", "4c", 0, 0.115, 0.25], ["Bi", "4c", 0, 0.41, 0.25], ["O", "8e", 0.25, 0, 0], ["Cl", "4c", 0, 0.75, 0.25]]}}, "values": {"volume_Å3_per_atom": 20.25, "density_g_per_cm3": 7.93, "formation_energy_eV_per_atom": -1.457, "band_gap_eV": 1.94, "least_direct_gap_eV": 1.96, "magnetic_order": "none"}, "measured": ["Measured at an unlisted temperature: a = 5.627 Å, b = 12.425 Å and c = 5.575 Å (Arkiv for Mineralogi och Geologi 2, 565, 1960; COD 9012425). The relaxed volume is 3.9% larger. In the measured cell, the relaxed fractional coordinates put every atom within 0.09 Å of its measured place."], "notes_on_the_results": {"notes": ["Relaxed PbBiO₂Cl: space group Cmcm, 10 atoms in the primitive cell, 20.25 Å³ per atom, 7.93 g/cm³", "Neighbours: Pb has 4 O at 2.46 Å and 4 Cl (2 at 3.31 and 2 at 3.39 Å). Bi has 4 O at 2.27 Å [BiO₄, all to one side, with angles of 74, 77 and 120°]. O has 2 Bi at 2.27 Å and 2 Pb at 2.46 Å. Cl has 4 Pb (2 at 3.31 and 2 at 3.39 Å). The shortest Bi–Bi distance is 3.62 Å, Pb–Bi 3.77 Å and Pb–Pb 3.92 Å.", "Formation energy: −1.457 eV per atom, from fcc Pb (space group Fm-3m), rhombohedral Bi (space group R-3m), O₂ molecules and Cl₂ molecules.", "Magnetism: no moments survive from a start with parallel spins.", "Band gap (rVV10): 1.94 eV, indirect, from a point near k = (0.12, 0, 0.18) to Γ. At their nearest, the two edges' k-points lie 0.24 Å⁻¹ apart. The least direct gap is 1.96 eV, at Γ. Spin–orbit coupling, which is left out, may narrow this gap. In our tests on 266 insulators with bismuth, pooled over methods from PBE and r²SCAN to hybrids and G₀W₀, it took 0.45 eV off the gap in the median, and up to 1.7. Here k is in the reciprocal axes of the conventional cell."]}, "run_times": {"this_calculation": ["VASP, rVV10 single point (10 atoms, 36 k-points, spin-polarised, light settings): 53 s on 16 vCPUs (AMD EPYC).", "The learned potential PET-OMat, finite-difference Hessian to precondition DFT's relaxation, 2 runs (10 atoms): 9 to 10 s each on 4 vCPUs (AMD EPYC).", "VASP, rVV10 relaxation, 2 runs (10 atoms): 2.9 min (36 k-points, 4 steps) and 4.4 min (120 k-points, 3 steps) on 16 vCPUs (Intel Xeon).", "VASP, rVV10 single point with band energies (10 atoms, 48 k-points, bands at 117 k-points): 4.0 min on 16 vCPUs (Intel Xeon).", "Together these used 3.3 vCPU-hours."]}}